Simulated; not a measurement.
{"series": "The ions of PPhX2, in the gas", "what_changes": "the ligand X", "about": "These values are gathered from the members' own records, and the series may have further members that aren't given here. A pair of members is compared in the methods that have both. The methods disagree on it if two put it in opposite orders, each by more than any stated margin, and it's otherwise too close to tell if one is within that margin. Signs are counted likewise. A percentage is null where the mean size is within the margin. Agreement between methods doesn't show that they're right.", "quantities": [{"quantity": "the vertical ionisation energy, in eV", "methods_and_checks": ["Single points in PySCF, in a triple-zeta basis with diffuse functions (quadruple zeta for CCSD(T)), on ωB97X-D3(BJ) structures, with a shared spin–orbit shift and, unless the value is vertical, zero-point energy. A member may never have been made. The check that follows covers only the members that are marked as within it. On 58 measured vertical ionisation energies of main-group molecules (all closed-shell, and mostly halides, hydrides and organics), ωB97M-V is off by a mean of 0.14 eV (1.3%), which passes the limit of 3% that was set beforehand, as do its trends."], "members": [{"member": "PH2Ph (X = H)", "ωB97M-V": 9.22, "PBE0-D3(BJ)": 9.07, "r²SCAN-D4": 8.94, "B2GP-PLYP-D3(BJ)": 9.29, "CCSD(T)": 9.37}, {"member": "PMe2Ph (X = Me)", "ωB97M-V": 8.14, "PBE0-D3(BJ)": 7.91, "r²SCAN-D4": 7.81, "B2GP-PLYP-D3(BJ)": 8.06, "CCSD(T)": 8.21}, {"member": "PPhCl2 (X = Cl)", "ωB97M-V": 9.48, "PBE0-D3(BJ)": 9.24, "r²SCAN-D4": 9.02, "B2GP-PLYP-D3(BJ)": 9.41, "CCSD(T)": 9.55}], "agreement": {"margin": 0.05, "all methods": {"on_each_member's_sign": {"agree": 3, "disagree": 0}, "on_each_pair's_order": {"agree": 3, "disagree": 0}}, "PBE0-D3(BJ) against ωB97M-V": {"on_each_member's_sign": {"agree": 3, "disagree": 0}, "on_each_pair's_order": {"agree": 3, "disagree": 0}, "mean_difference": -0.207, "mean_absolute_difference_as_percent_of_the_mean_size": 2.3, "mean_absolute_difference_in_changes_between_members_as_percent_of_their_mean_size": 6.7}, "r²SCAN-D4 against ωB97M-V": {"on_each_member's_sign": {"agree": 3, "disagree": 0}, "on_each_pair's_order": {"agree": 3, "disagree": 0}, "mean_difference": -0.357, "mean_absolute_difference_as_percent_of_the_mean_size": 4.0, "mean_absolute_difference_in_changes_between_members_as_percent_of_their_mean_size": 13.4}, "B2GP-PLYP-D3(BJ) against ωB97M-V": {"on_each_member's_sign": {"agree": 3, "disagree": 0}, "on_each_pair's_order": {"agree": 3, "disagree": 0}, "mean_difference": -0.0267, "mean_absolute_difference_as_percent_of_the_mean_size": 0.8, "mean_absolute_difference_in_changes_between_members_as_percent_of_their_mean_size": 11.2}, "CCSD(T) against ωB97M-V": {"on_each_member's_sign": {"agree": 3, "disagree": 0}, "on_each_pair's_order": {"agree": 3, "disagree": 0}, "mean_difference": 0.0967, "mean_absolute_difference_as_percent_of_the_mean_size": 1.1, "mean_absolute_difference_in_changes_between_members_as_percent_of_their_mean_size": 6.0}}}, {"quantity": "the adiabatic ionisation energy, in eV", "methods_and_checks": ["Single points in PySCF, in a triple-zeta basis with diffuse functions (quadruple zeta for CCSD(T)), on ωB97X-D3(BJ) structures, with a shared spin–orbit shift and, unless the value is vertical, zero-point energy. A member may never have been made. Each ion has the lowest form that any start reached. Other isomers weren't searched for, and may lie lower. The check that follows covers only the members that are marked as within it. On 34 measured adiabatic ionisation energies of main-group molecules (mostly small hydrides, halides and alkyls, and none of Ga, In, Sn or Zn), ωB97M-V is off by a mean of 0.16 eV (1.6%), which passes the limit of 3% that was set beforehand, as do its trends."], "members": [{"member": "PH2Ph (X = H)", "ωB97M-V": 8.33, "PBE0-D3(BJ)": 8.12, "r²SCAN-D4": 8.04, "B2GP-PLYP-D3(BJ)": 8.25, "CCSD(T)": 8.38}, {"member": "PMe2Ph (X = Me)", "ωB97M-V": 7.46, "PBE0-D3(BJ)": 7.23, "r²SCAN-D4": 7.16, "B2GP-PLYP-D3(BJ)": 7.4, "CCSD(T)": 7.52}, {"member": "PPhCl2 (X = Cl)", "ωB97M-V": 8.66, "PBE0-D3(BJ)": 8.41, "r²SCAN-D4": 8.3, "B2GP-PLYP-D3(BJ)": 8.56, "CCSD(T)": 8.68}], "agreement": {"margin": 0.05, "all methods": {"on_each_member's_sign": {"agree": 3, "disagree": 0}, "on_each_pair's_order": {"agree": 3, "disagree": 0}}, "PBE0-D3(BJ) against ωB97M-V": {"on_each_member's_sign": {"agree": 3, "disagree": 0}, "on_each_pair's_order": {"agree": 3, "disagree": 0}, "mean_difference": -0.23, "mean_absolute_difference_as_percent_of_the_mean_size": 2.8, "mean_absolute_difference_in_changes_between_members_as_percent_of_their_mean_size": 3.3}, "r²SCAN-D4 against ωB97M-V": {"on_each_member's_sign": {"agree": 3, "disagree": 0}, "on_each_pair's_order": {"agree": 3, "disagree": 0}, "mean_difference": -0.317, "mean_absolute_difference_as_percent_of_the_mean_size": 3.9, "mean_absolute_difference_in_changes_between_members_as_percent_of_their_mean_size": 5.8}, "B2GP-PLYP-D3(BJ) against ωB97M-V": {"on_each_member's_sign": {"agree": 3, "disagree": 0}, "on_each_pair's_order": {"agree": 3, "disagree": 0}, "mean_difference": -0.08, "mean_absolute_difference_as_percent_of_the_mean_size": 1.0, "mean_absolute_difference_in_changes_between_members_as_percent_of_their_mean_size": 3.3}, "CCSD(T) against ωB97M-V": {"on_each_member's_sign": {"agree": 3, "disagree": 0}, "on_each_pair's_order": {"agree": 3, "disagree": 0}, "mean_difference": 0.0433, "mean_absolute_difference_as_percent_of_the_mean_size": 0.5, "mean_absolute_difference_in_changes_between_members_as_percent_of_their_mean_size": 3.3}}}, {"quantity": "the peak of the total cross section for ionisation by electrons, in Å²", "methods_and_checks": ["The binary-encounter-Bethe (BEB) model, on PySCF's Hartree–Fock orbitals with its threshold moved to DFT's ionisation energy, or on G₀W₀'s levels from ωB97X-D3(BJ). Both have core potentials beyond Ne. On 13 measured peak cross sections of main-group molecules (etchants, CO2 and halides of Si, Ga, Ge and Sn), BEB on Hartree–Fock's levels is off by a mean of 1.54 Å² (20.6%), and it misses the limits that were set beforehand (20% in values, 50% in their differences, and 85% of those with the right sign). On those 13, BEB on G₀W₀'s levels is off by 22.7%, and misses the limits too. On 7 more (alcohols, oxides of nitrogen and C2H2), which are too few to judge, the two are off by 12.5% and 20.6%, or 16.1% and 19.5% with a rough value for SiMe4."], "members": [{"member": "PH2Ph (X = H)", "BEB on Hartree–Fock's levels": 16.6, "BEB on G₀W₀'s levels": 18.5}, {"member": "PMe2Ph (X = Me)", "BEB on Hartree–Fock's levels": 21.9, "BEB on G₀W₀'s levels": 24.6}, {"member": "PPhCl2 (X = Cl)", "BEB on Hartree–Fock's levels": 21.3, "BEB on G₀W₀'s levels": 24.0}], "agreement": {"BEB on G₀W₀'s levels against BEB on Hartree–Fock's levels": {"on_each_member's_sign": {"agree": 3, "disagree": 0}, "on_each_pair's_order": {"agree": 3, "disagree": 0}, "mean_difference": 2.43, "mean_absolute_difference_as_percent_of_the_mean_size": 12.2, "mean_absolute_difference_in_changes_between_members_as_percent_of_their_mean_size": 15.1}}}, {"quantity": "the mean static electronic polarisability, in Å³", "methods_and_checks": ["ωB97M-V without its VV10 term, in PySCF, with all electrons in x2c-TZVPPall and diffuse functions. The polarisability is the electronic part alone, from the dipole in small static fields. The check that follows covers only the members that are marked as within it. On 16 measured polarisabilities (of hydrides, halides, three metallocenes and OsO4), ωB97M-V is off by a mean of 0.31 Å³ (3.6%), which passes the limit of 6% that was set beforehand, as do its trends."], "members": [{"member": "PH2Ph (X = H)", "ωB97M-V": 14.5}, {"member": "PMe2Ph (X = Me)", "ωB97M-V": 18.5}, {"member": "PPhCl2 (X = Cl)", "ωB97M-V": 18.5}]}]}